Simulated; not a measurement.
{"material": "ScP on GaAs(110)", "family": "metallic compounds on III–V and II–VI semiconductors", "design": {"semiconductor": "GaAs", "face": "(110)", "contact": "ScP"}, "name": "ScP on GaAs(110)", "semiconductor": "GaAs", "semiconductor_face": "(110)", "contact": "ScP", "contact_structure": "relaxed from COD 2310238", "contact_space_group": "Fm-3m", "spin": "none, so any magnetic order is left out", "terminating_element": null, "segregated_element": null, "method": "Periodic cells of alternating semiconductor and contact, each with two interfaces and its own orientation of the contact, which takes the strain. The learned potential PET-MAD chose each cell's endings and arrangement. Our DFT code then relaxed all but the semiconductor's middle in r²SCAN (PAW, 480 eV). A barrier joins r²SCAN's Fermi level to the bulk's HSE06 band edges through the electrostatic potential in that middle, with spin–orbit coupling in the valence edge. It and the interface energy are means of the cell's two interfaces. The interface energy is against the bulk semiconductor and the strained contact, whose strain energy is the learned potential's, at the chemical potentials given, which are in the middle of any range that is left free, and against the pure element for any added atoms. That with no reservoir has each cell at the potentials that favour it least, of those that the two crystals allow. A relaxation has settled once its forces are under 0.12 eV/Å and the next step promises under 0.03 eV, or once they are under 0.35 eV/Å and two steps have gained under 0.03 eV.", "check_against_measurements": {"summary": "This method failed its comparison with measurements on such contacts. Against 47 published barriers of cleanly laid contacts on III–V crystals, nearly all pure metals and two on an antimony-covered face, it was 0.30 eV off (root mean square), and 0.19 eV too low on average. The difference between two contacts on one crystal was 0.22 eV off, which is worse than the 0.17 eV of predicting none, though the difference between two semiconductors under one metal did beat that. These compounds, the ordered alloys and interface energies are unchecked. So these values are this method's, and aren't known to be a real contact's.", "properties": {}}, "notes": ["arsenic's chemical potential is against its layers as r²SCAN relaxed them, which lie much further apart than in grey arsenic", "every interface is clean and at 0 K; the search lets the outer 3 to 4 Å of each crystal mix, which for a reactive metal can take up most or all of the contact, as that may be only 11 Å thick", "the search is short and can miss the lowest arrangement, and the barriers have no image lowering or band bending", "the k-mesh is shifted to leave out the zone's centre, so states at a band's very edge aren't sampled; a negative barrier means that the Fermi level lies in the band, and its size is rough", "VASP supplied the band edges' small steps from the k-mesh to the true extrema, and the spin–orbit shift"], "caution": "Some of these results are doubtful; see the notes after them.", "electron_barrier_eV": 0.72, "hole_barrier_eV": 0.5, "hse06_band_gap_eV": 1.23, "interface_energy_J_per_m2": 0.52, "interface_energy_with_no_reservoir_J_per_m2": 1.22, "values_are": "means over the cells", "cells_without_a_result": 0, "barrier_standard_error_eV": 0.18, "barrier_standard_error_is": "from the difference between a cell's two interfaces", "chemical_potentials_against_the_elements_eV": {"Ga": -0.45, "As": -0.45, "Sc": -1.71, "P": -1.71}, "cells": [{"contact_face": "(110)", "contact_strains_percent": [6.6, 6.6], "area_angstrom2": 45.5, "formula": "As25Ga23P13Sc16", "electron_barrier_eV": 0.7, "hole_barrier_eV": 0.52, "interface_energy_J_per_m2": 0.17, "rough_electron_barriers_at_the_semiconductors_upper_and_lower_faces_from_the_field_in_its_middle_eV": [1.01, 0.4], "k_mesh": [4, 4, 1], "largest_force_eV_per_angstrom": 0.081, "relaxation_settled": true, "thickest_mixed_layer_angstrom": 0.0, "contact_atoms": 29, "contact_atoms_over_3.6_angstrom_from_the_semiconductors": 20, "structure_from_the_learned_potential": {"lattice_angstrom": [[4.01, 5.671, 0.0], [-4.01, 5.671, 0.0], [2.022, -2.777, 37.219]], "species": ["Sc", "Sc", "P", "P", "Sc", "Sc", "P", "As", "Ga", "As", "As", "Ga", "Ga", "Ga", "Ga", "As", "As", "Ga", "As", "Ga", "As", "Ga", "As", "Ga", "As", "Ga", "As", "Ga", "As", "Ga", "As", "Ga", "As", "Ga", "As", "Ga", "As", "Ga", "As", "Ga", "As", "Ga", "As", "Ga", "As", "As", "As", "Ga", "Ga", "Ga", "Ga", "As", "As", "As", "As", "Sc", "Sc", "Sc", "Sc", "P", "P", "Sc", "Sc", "P", "P", "Sc", "Sc", "P", "P", "Sc", "Sc", "P", "P", "Sc", "Sc", "P", "P"], "cartesian_positions_angstrom": [[2.009, 4.557, -14.156], [-2.048, 4.594, -14.144], [-2.04, 7.395, -14.094], [1.973, 7.386, -14.062], [-0.07, 7.424, -12.38], [-0.018, 1.629, -12.352], [-0.038, 10.202, -12.286], [0.014, 4.515, -12.215], [-2.047, 3.761, -10.975], [-1.976, 7.299, -10.206], [2.072, 7.049, -10.137], [-3.672, 5.466, -10.02], [-0.106, 5.629, -9.977], [2.009, 8.445, -8.054], [-2.011, 8.491, -8.053], [-0.006, 4.231, -8.003], [0.006, 9.879, -7.983], [0.0, 0.0, -6.015], [-2.005, 7.088, -6.015], [0.0, 5.671, -6.015], [2.005, 7.088, -6.015], [2.005, 2.835, -4.01], [0.0, 9.924, -4.01], [-2.005, 2.835, -4.01], [0.0, 4.253, -4.01], [-4.01, 5.671, -2.005], [-2.005, 7.088, -2.005], [0.0, 5.671, -2.005], [2.005, 7.088, -2.005], [2.005, 2.835, 0.0], [0.0, 9.924, 0.0], [-2.005, 2.835, 0.0], [0.0, 4.253, 0.0], [0.0, 0.0, 2.005], [-2.005, 7.088, 2.005], [0.0, 5.671, 2.005], [2.005, 7.088, 2.005], [-2.005, 8.506, 4.01], [0.0, 9.924, 4.01], [-2.005, 2.835, 4.01], [0.0, 4.253, 4.01], [0.0, 0.0, 6.015], [-2.005, 7.088, 6.015], [0.0, 5.671, 6.015], [2.005, 7.088, 6.015], [-0.002, 4.208, 7.98], [-0.002, 9.878, 7.98], [-2.006, 8.463, 8.065], [2.003, 8.463, 8.065], [-0.003, 5.596, 9.952], [-0.003, 11.266, 9.952], [-2.008, 7.157, 10.122], [2.001, 7.157, 10.122], [-0.007, 4.566, 12.161], [-0.007, 10.236, 12.161], [-0.008, 7.459, 12.24], [-0.008, 1.788, 12.24], [-2.009, 4.649, 13.993], [2.0, 4.649, 13.993], [1.996, 7.449, 14.003], [-2.014, 7.449, 14.003], [-0.005, 7.453, 15.837], [-0.007, 1.782, 15.837], [-0.008, 10.286, 15.838], [-0.008, 4.616, 15.838], [-2.01, 4.616, 17.641], [1.997, 4.619, 17.641], [-2.014, 7.452, 17.659], [1.997, 7.452, 17.66], [-0.01, 7.451, 19.455], [-0.002, 1.785, 19.455], [-0.01, 10.288, 19.488], [-0.009, 4.617, 19.488], [-2.019, 4.63, 21.269], [2.002, 4.61, 21.266], [-2.009, 7.451, 21.315], [1.995, 7.452, 21.296]]}, "structure_relaxed_in_r2scan": {"lattice_angstrom": [[4.01, 5.671, 0.0], [-4.01, 5.671, 0.0], [2.016, -2.76, 37.15]], "species": ["Sc", "Sc", "P", "P", "Sc", "Sc", "P", "As", "Ga", "As", "As", "Ga", "Ga", "Ga", "Ga", "As", "As", "Ga", "As", "Ga", "As", "Ga", "As", "Ga", "As", "Ga", "As", "Ga", "As", "Ga", "As", "Ga", "As", "Ga", "As", "Ga", "As", "Ga", "As", "Ga", "As", "Ga", "As", "Ga", "As", "As", "As", "Ga", "Ga", "Ga", "Ga", "As", "As", "As", "As", "Sc", "Sc", "Sc", "Sc", "P", "P", "Sc", "Sc", "P", "P", "Sc", "Sc", "P", "P", "Sc", "Sc", "P", "P", "Sc", "Sc", "P", "P"], "cartesian_positions_angstrom": [[2.008, 4.561, -14.17], [-2.046, 4.551, -14.138], [-2.03, 7.387, -14.065], [1.983, 7.373, -14.048], [-0.071, 7.402, -12.376], [0.007, 1.612, -12.349], [-0.043, 10.207, -12.25], [0.043, 4.509, -12.178], [-2.027, 3.787, -11.0], [-1.987, 7.293, -10.215], [2.047, 7.095, -10.145], [-3.65, 5.454, -10.026], [-0.103, 5.649, -9.97], [1.994, 8.448, -8.055], [-2.025, 8.484, -8.057], [-0.014, 4.24, -7.997], [-0.016, 9.89, -7.982], [0.0, 0.0, -6.015], [-2.005, 7.088, -6.015], [0.0, 5.671, -6.015], [2.005, 7.088, -6.015], [2.005, 2.835, -4.01], [0.0, 9.924, -4.01], [-2.005, 2.835, -4.01], [0.0, 4.253, -4.01], [-4.01, 5.671, -2.005], [-2.005, 7.088, -2.005], [0.0, 5.671, -2.005], [2.005, 7.088, -2.005], [2.005, 2.835, 0.0], [0.0, 9.924, 0.0], [-2.005, 2.835, 0.0], [0.0, 4.253, 0.0], [0.0, 0.0, 2.005], [-2.005, 7.088, 2.005], [0.0, 5.671, 2.005], [2.005, 7.088, 2.005], [-2.005, 8.506, 4.01], [0.0, 9.924, 4.01], [-2.005, 2.835, 4.01], [0.0, 4.253, 4.01], [0.0, 0.0, 6.015], [-2.005, 7.088, 6.015], [0.0, 5.671, 6.015], [2.005, 7.088, 6.015], [-0.002, 4.206, 7.969], [-0.002, 9.876, 7.969], [-2.007, 8.458, 8.069], [2.002, 8.458, 8.069], [-0.005, 5.592, 9.948], [-0.005, 11.263, 9.948], [-2.01, 7.144, 10.12], [2.0, 7.144, 10.12], [-0.007, 4.584, 12.163], [-0.007, 10.255, 12.163], [-0.007, 7.488, 12.263], [-0.007, 1.817, 12.263], [-2.012, 4.654, 13.998], [1.998, 4.654, 13.998], [1.998, 7.471, 14.0], [-2.012, 7.471, 14.0], [-0.007, 7.471, 15.836], [-0.008, 1.799, 15.837], [-0.008, 10.299, 15.825], [-0.008, 4.627, 15.826], [-2.012, 4.626, 17.624], [1.997, 4.627, 17.623], [-2.012, 7.459, 17.645], [1.997, 7.459, 17.646], [-0.011, 7.455, 19.426], [-0.006, 1.792, 19.432], [-0.009, 10.292, 19.459], [-0.008, 4.622, 19.46], [-2.021, 4.631, 21.225], [2.005, 4.612, 21.222], [-2.015, 7.452, 21.288], [2.001, 7.453, 21.27]]}}, {"contact_face": "(100)", "contact_strains_percent": [6.6, 0.5], "area_angstrom2": 90.9, "formula": "As53Ga52P35Sc37", "electron_barrier_eV": 0.74, "hole_barrier_eV": 0.48, "interface_energy_J_per_m2": 0.86, "rough_electron_barriers_at_the_semiconductors_upper_and_lower_faces_from_the_field_in_its_middle_eV": [0.95, 0.53], "k_mesh": [4, 2, 1], "largest_force_eV_per_angstrom": 0.091, "relaxation_settled": true, "thickest_mixed_layer_angstrom": 0.3, "contact_atoms": 72, "contact_atoms_over_3.6_angstrom_from_the_semiconductors": 49, "structure_from_the_learned_potential": {"lattice_angstrom": [[8.019, 0.0, 0.0], [0.0, 11.341, 0.0], [2.001, 5.356, 42.441]], "species": ["P", "P", "Sc", "Sc", "Sc", "Sc", "P", "P", "Sc", "P", "P", "Sc", "Sc", "Sc", "P", "P", "P", "Sc", "Sc", "P", "Sc", "Sc", "P", "P", "Sc", "Ga", "Ga", "Ga", "Ga", "As", "As", "As", "As", "As", "As", "As", "As", "Ga", "Ga", "Ga", "Ga", "Ga", "Ga", "Ga", "Ga", "As", "As", "As", "As", "Ga", "As", "Ga", "As", "Ga", "As", "Ga", "As", "Ga", "As", "Ga", "As", "Ga", "As", "Ga", "As", "Ga", "As", "Ga", "As", "Ga", "As", "Ga", "As", "Ga", "As", "Ga", "As", "Ga", "As", "Ga", "As", "Ga", "As", "Ga", "As", "Ga", "As", "Ga", "As", "Ga", "As", "Ga", "As", "Ga", "As", "Ga", "As", "Ga", "As", "Ga", "As", "Ga", "As", "Ga", "As", "As", "As", "As", "As", "Ga", "Ga", "Ga", "Ga", "Ga", "Ga", "As", "As", "Ga", "Ga", "As", "As", "As", "As", "As", "As", "Ga", "Ga", "Ga", "Ga", "P", "P", "Sc", "Sc", "P", "P", "As", "Sc", "Sc", "P", "Sc", "Sc", "Sc", "Sc", "P", "P", "Sc", "Sc", "Sc", "P", "P", "Sc", "P", "P", "Sc", "P", "Sc", "P", "Sc", "P", "Sc", "P", "Sc", "P", "Sc", "P", "Sc", "P", "Sc", "P", "Sc", "P", "Sc", "P", "Sc", "P", "Sc", "P"], "cartesian_positions_angstrom": [[4.015, 7.531, -17.437], [8.02, 7.531, -17.437], [6.02, 5.632, -17.441], [6.019, 9.431, -17.43], [2.01, 5.638, -17.379], [2.01, 9.426, -17.367], [0.002, 3.734, -17.329], [4.014, 3.735, -17.328], [2.01, 1.875, -17.306], [0.02, 11.344, -17.282], [3.997, 11.344, -17.282], [6.02, 1.88, -17.29], [4.031, 7.545, -14.909], [-0.01, 7.546, -14.909], [6.019, 5.659, -14.848], [6.018, 9.414, -14.878], [2.009, 5.712, -14.755], [0.074, 3.857, -14.725], [3.947, 3.859, -14.726], [2.01, 9.308, -14.702], [7.991, 11.246, -14.65], [4.048, 11.248, -14.649], [6.018, 1.854, -14.398], [2.009, 1.851, -14.393], [6.024, 5.811, -12.341], [6.016, 8.679, -12.371], [2.009, 8.999, -12.166], [2.014, 2.681, -12.13], [6.02, 2.648, -12.091], [7.944, 10.21, -12.072], [4.092, 10.214, -12.07], [4.007, 4.172, -11.962], [0.018, 4.168, -11.96], [2.012, 7.188, -10.24], [6.023, 7.117, -10.044], [2.008, 1.381, -10.03], [6.018, 1.384, -9.986], [3.947, 5.7, -9.955], [0.078, 5.7, -9.955], [8.007, 11.331, -9.957], [4.028, 11.332, -9.954], [2.008, 8.446, -8.079], [2.008, 2.824, -8.035], [6.018, 2.852, -8.029], [6.017, 8.524, -7.988], [3.997, 4.25, -8.002], [0.019, 4.25, -8.001], [0.024, 9.894, -8.0], [3.991, 9.894, -7.999], [0.0, 0.0, -6.015], [6.015, 7.088, -6.015], [0.0, 5.671, -6.015], [6.015, 1.418, -6.015], [4.01, 0.0, -6.015], [2.005, 7.088, -6.015], [4.01, 5.671, -6.015], [2.005, 1.418, -6.015], [2.005, 2.835, -4.01], [0.0, 9.924, -4.01], [2.005, 8.506, -4.01], [0.0, 4.253, -4.01], [6.015, 2.835, -4.01], [4.01, 9.924, -4.01], [6.015, 8.506, -4.01], [4.01, 4.253, -4.01], [4.01, 5.671, -2.005], [2.005, 1.418, -2.005], [4.01, 11.341, -2.005], [2.005, 7.088, -2.005], [8.019, 5.671, -2.005], [6.015, 1.418, -2.005], [8.019, 11.341, -2.005], [6.015, 7.088, -2.005], [6.015, 8.506, 0.0], [4.01, 4.253, 0.0], [6.015, 2.835, 0.0], [4.01, 9.924, 0.0], [2.005, 8.506, 0.0], [0.0, 4.253, 0.0], [2.005, 2.835, 0.0], [0.0, 9.924, 0.0], [0.0, 0.0, 2.005], [6.015, 7.088, 2.005], [0.0, 5.671, 2.005], [6.015, 1.418, 2.005], [4.01, 0.0, 2.005], [2.005, 7.088, 2.005], [4.01, 5.671, 2.005], [2.005, 1.418, 2.005], [2.005, 2.835, 4.01], [0.0, 9.924, 4.01], [2.005, 8.506, 4.01], [0.0, 4.253, 4.01], [6.015, 2.835, 4.01], [4.01, 9.924, 4.01], [6.015, 8.506, 4.01], [4.01, 4.253, 4.01], [4.01, 5.671, 6.015], [2.005, 1.418, 6.015], [4.01, 0.0, 6.015], [2.005, 7.088, 6.015], [0.0, 5.671, 6.015], [6.015, 1.418, 6.015], [0.0, 0.0, 6.015], [6.015, 7.088, 6.015], [4.007, 9.843, 7.954], [-0.001, 9.842, 7.954], [-0.002, 4.303, 8.038], [4.007, 4.304, 8.039], [6.012, 2.883, 8.01], [2.002, 2.882, 8.012], [6.013, 8.432, 8.082], [2.003, 8.429, 8.084], [4.002, 11.362, 9.823], [-0.002, 11.362, 9.822], [6.01, 1.372, 9.917], [2.0, 1.379, 9.924], [-0.002, 5.66, 10.112], [4.003, 5.66, 10.113], [6.01, 7.09, 10.204], [2.001, 7.092, 10.208], [-0.002, 10.207, 11.903], [4.005, 10.207, 11.904], [4.006, 4.106, 11.996], [8.013, 4.106, 11.994], [6.01, 2.68, 11.99], [6.01, 8.86, 12.005], [2.001, 2.681, 12.005], [2.001, 8.852, 12.022], [6.009, 1.572, 14.264], [2.0, 1.58, 14.268], [0.013, 11.01, 14.491], [3.99, 11.01, 14.493], [6.01, 9.008, 14.5], [1.999, 8.983, 14.5], [2.002, 5.404, 14.597], [4.04, 3.534, 14.572], [7.978, 3.534, 14.569], [6.01, 5.385, 14.67], [7.965, 7.162, 14.746], [4.054, 7.163, 14.745], [2.001, 1.583, 17.106], [6.008, 1.58, 17.11], [8.013, 11.016, 17.114], [4.003, 11.016, 17.116], [2.0, 9.108, 17.17], [6.01, 9.112, 17.184], [6.01, 5.316, 17.248], [4.002, 3.426, 17.2], [-0.004, 3.426, 17.192], [2.001, 5.32, 17.268], [8.011, 7.231, 17.279], [4.004, 7.232, 17.277], [4.009, 7.226, 19.874], [2.0, 9.121, 19.814], [4.01, 3.438, 19.826], [2.003, 5.332, 19.876], [4.005, 11.005, 19.786], [2.002, 1.545, 19.759], [-0.003, 7.226, 19.877], [6.011, 9.123, 19.819], [-0.004, 3.437, 19.81], [6.01, 5.332, 19.874], [-0.0, 11.006, 19.776], [6.009, 1.543, 19.76], [2.006, 5.338, 22.492], [-0.002, 7.223, 22.521], [2.009, 1.548, 22.393], [-0.002, 3.447, 22.422], [2.008, 9.113, 22.452], [-0.002, 10.995, 22.405], [6.014, 5.338, 22.491], [4.008, 7.227, 22.512], [6.01, 1.548, 22.393], [4.008, 3.444, 22.46], [6.011, 9.113, 22.454], [4.007, 10.995, 22.423]]}, "structure_relaxed_in_r2scan": {"lattice_angstrom": [[8.019, 0.0, 0.0], [0.0, 11.341, 0.0], [2.0, 5.334, 42.444]], "species": ["P", "P", "Sc", "Sc", "Sc", "Sc", "P", "P", "Sc", "P", "P", "Sc", "Sc", "Sc", "P", "P", "P", "Sc", "Sc", "P", "Sc", "Sc", "P", "P", "Sc", "Ga", "Ga", "Ga", "Ga", "As", "As", "As", "As", "As", "As", "As", "As", "Ga", "Ga", "Ga", "Ga", "Ga", "Ga", "Ga", "Ga", "As", "As", "As", "As", "Ga", "As", "Ga", "As", "Ga", "As", "Ga", "As", "Ga", "As", "Ga", "As", "Ga", "As", "Ga", "As", "Ga", "As", "Ga", "As", "Ga", "As", "Ga", "As", "Ga", "As", "Ga", "As", "Ga", "As", "Ga", "As", "Ga", "As", "Ga", "As", "Ga", "As", "Ga", "As", "Ga", "As", "Ga", "As", "Ga", "As", "Ga", "As", "Ga", "As", "Ga", "As", "Ga", "As", "Ga", "As", "As", "As", "As", "As", "Ga", "Ga", "Ga", "Ga", "Ga", "Ga", "As", "As", "Ga", "Ga", "As", "As", "As", "As", "As", "As", "Ga", "Ga", "Ga", "Ga", "P", "P", "Sc", "Sc", "P", "P", "As", "Sc", "Sc", "P", "Sc", "Sc", "Sc", "Sc", "P", "P", "Sc", "Sc", "Sc", "P", "P", "Sc", "P", "P", "Sc", "P", "Sc", "P", "Sc", "P", "Sc", "P", "Sc", "P", "Sc", "P", "Sc", "P", "Sc", "P", "Sc", "P", "Sc", "P", "Sc", "P", "Sc", "P"], "cartesian_positions_angstrom": [[4.012, 7.554, -17.446], [8.019, 7.554, -17.447], [6.016, 5.656, -17.45], [6.015, 9.455, -17.435], [2.006, 5.66, -17.402], [2.006, 9.452, -17.385], [-0.002, 3.761, -17.331], [4.014, 3.762, -17.33], [2.006, 1.885, -17.319], [0.023, 11.37, -17.286], [3.988, 11.37, -17.286], [6.016, 1.904, -17.31], [4.026, 7.567, -14.929], [-0.013, 7.567, -14.931], [6.016, 5.685, -14.844], [6.016, 9.46, -14.9], [2.006, 5.736, -14.752], [0.062, 3.88, -14.745], [3.951, 3.879, -14.745], [2.006, 9.334, -14.71], [7.972, 11.264, -14.662], [4.06, 11.264, -14.662], [6.016, 1.868, -14.366], [2.006, 1.874, -14.398], [6.015, 5.83, -12.346], [6.012, 8.638, -12.444], [2.004, 8.994, -12.15], [2.006, 2.682, -12.145], [6.015, 2.662, -12.063], [7.932, 10.186, -12.065], [4.096, 10.188, -12.065], [4.008, 4.158, -11.944], [0.003, 4.157, -11.944], [2.006, 7.161, -10.233], [6.015, 7.075, -9.997], [2.005, 1.376, -10.044], [6.015, 1.392, -9.975], [3.954, 5.678, -9.946], [0.057, 5.678, -9.947], [7.997, 11.325, -9.962], [4.032, 11.326, -9.961], [2.005, 8.443, -8.086], [2.005, 2.814, -8.042], [6.015, 2.86, -8.025], [6.015, 8.523, -7.993], [3.99, 4.242, -7.991], [0.021, 4.242, -7.992], [0.02, 9.893, -7.998], [3.99, 9.893, -7.998], [0.0, 0.0, -6.015], [6.015, 7.088, -6.015], [0.0, 5.671, -6.015], [6.015, 1.418, -6.015], [4.01, 0.0, -6.015], [2.005, 7.088, -6.015], [4.01, 5.671, -6.015], [2.005, 1.418, -6.015], [2.005, 2.835, -4.01], [0.0, 9.924, -4.01], [2.005, 8.506, -4.01], [0.0, 4.253, -4.01], [6.015, 2.835, -4.01], [4.01, 9.924, -4.01], [6.015, 8.506, -4.01], [4.01, 4.253, -4.01], [4.01, 5.671, -2.005], [2.005, 1.418, -2.005], [4.01, 11.341, -2.005], [2.005, 7.088, -2.005], [8.019, 5.671, -2.005], [6.015, 1.418, -2.005], [8.019, 11.341, -2.005], [6.015, 7.088, -2.005], [6.015, 8.506, 0.0], [4.01, 4.253, 0.0], [6.015, 2.835, 0.0], [4.01, 9.924, 0.0], [2.005, 8.506, 0.0], [0.0, 4.253, 0.0], [2.005, 2.835, 0.0], [0.0, 9.924, 0.0], [0.0, 0.0, 2.005], [6.015, 7.088, 2.005], [0.0, 5.671, 2.005], [6.015, 1.418, 2.005], [4.01, 0.0, 2.005], [2.005, 7.088, 2.005], [4.01, 5.671, 2.005], [2.005, 1.418, 2.005], [2.005, 2.835, 4.01], [0.0, 9.924, 4.01], [2.005, 8.506, 4.01], [0.0, 4.253, 4.01], [6.015, 2.835, 4.01], [4.01, 9.924, 4.01], [6.015, 8.506, 4.01], [4.01, 4.253, 4.01], [4.01, 5.671, 6.015], [2.005, 1.418, 6.015], [4.01, 0.0, 6.015], [2.005, 7.088, 6.015], [0.0, 5.671, 6.015], [6.015, 1.418, 6.015], [0.0, 0.0, 6.015], [6.015, 7.088, 6.015], [4.007, 9.845, 7.952], [-0.001, 9.844, 7.951], [-0.002, 4.31, 8.033], [4.007, 4.31, 8.033], [6.012, 2.899, 8.006], [2.003, 2.898, 8.007], [6.012, 8.437, 8.084], [2.003, 8.434, 8.086], [4.003, 11.378, 9.811], [-0.001, 11.377, 9.81], [6.012, 1.387, 9.907], [2.001, 1.394, 9.915], [-0.002, 5.658, 10.112], [4.005, 5.655, 10.114], [6.011, 7.088, 10.201], [2.002, 7.091, 10.207], [-0.004, 10.203, 11.879], [4.005, 10.204, 11.88], [4.009, 4.088, 11.983], [8.012, 4.09, 11.983], [6.01, 2.672, 11.993], [6.011, 8.863, 11.998], [2.001, 2.676, 12.008], [2.001, 8.86, 12.014], [6.01, 1.574, 14.267], [2.0, 1.578, 14.27], [0.007, 11.002, 14.492], [3.992, 11.002, 14.493], [6.01, 9.008, 14.513], [2.0, 8.994, 14.516], [2.001, 5.406, 14.596], [4.042, 3.548, 14.592], [7.977, 3.544, 14.59], [6.008, 5.393, 14.669], [7.975, 7.167, 14.769], [4.044, 7.168, 14.77], [2.001, 1.58, 17.116], [6.008, 1.574, 17.123], [8.015, 11.018, 17.109], [4.004, 11.018, 17.112], [2.001, 9.11, 17.189], [6.008, 9.115, 17.199], [6.009, 5.318, 17.259], [4.004, 3.428, 17.205], [-0.004, 3.43, 17.2], [2.0, 5.317, 17.272], [8.012, 7.236, 17.287], [4.007, 7.238, 17.285], [4.005, 7.224, 19.882], [1.999, 9.122, 19.819], [4.006, 3.446, 19.829], [2.004, 5.339, 19.876], [4.003, 11.006, 19.788], [2.0, 1.549, 19.756], [-0.005, 7.227, 19.883], [6.011, 9.123, 19.822], [-0.006, 3.445, 19.818], [6.006, 5.338, 19.875], [-0.004, 11.006, 19.781], [6.01, 1.549, 19.759], [2.001, 5.337, 22.486], [-0.004, 7.224, 22.529], [2.002, 1.552, 22.384], [-0.004, 3.453, 22.423], [2.006, 9.117, 22.445], [-0.004, 10.997, 22.405], [6.01, 5.337, 22.485], [4.006, 7.232, 22.518], [6.009, 1.551, 22.386], [4.005, 3.443, 22.459], [6.006, 9.116, 22.446], [4.005, 10.999, 22.423]]}}], "notes_on_the_results": {"notes": ["in cell 1 the two interfaces together are rich in the semiconductor's anions, as the search could choose among a face's endings and add atoms; a real contact with fewer to draw on could have another barrier", "the search could add or remove atoms at the chemical potentials given, as if from a reservoir, and the interface energy includes what that gained; had the two crystals been their only source, with pure elements left over, the same cells would give 1.22 J/m², or less if those elements reacted in turn", "the calculated gap is 0.2 to 0.4 eV narrower than the measured one"]}, "run_times": ["structure search with the learned potential PET-MAD, 4 runs (77 to 181 atoms): 297 to 818 s each on 16 vCPUs (AMD EPYC).", "r²SCAN relaxation in our DFT code, 2 runs (77 to 177 atoms): 66 to 168 s each on 16 vCPUs (AMD EPYC).", "r²SCAN single point in our DFT code (77 atoms): 111 s on 16 vCPUs (AMD EPYC).", "r²SCAN single point in our DFT code (177 atoms): 311 s on 60 vCPUs (Intel Xeon)."]}